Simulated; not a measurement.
{"formula": "KBr", "space_group": "Fm-3m", "property": "sound speeds, the Debye temperature, and rough estimates of the thermal conductivity", "method": {"name": "Christoffel's equation for sound, starting from the crystal as relaxed in MS2", "program": "VASP 6.6.1", "run_in": "MS2", "by_quantity": ["Debye temperature, longitudinal speed of sound, transverse speed of sound: MS2, from the elastic constants"], "in_general": "The elastic constants, from strained cells in the ground state's own method, give the speeds and the Debye temperature. Cahill's model gives the conductivity of a glass, and Slack's formula a rough one for the crystal, with no scattering calculated and the anharmonicity guessed from Poisson's ratio. In our test on 51 measured crystals, with r²SCAN's elastic constants, Slack's was typically off by a factor of 2.6, either way. The ground state's own program gives the stresses. Our own scripts fit the elastic constants to them, and apply the published formulas."}, "values": {"longitudinal_sound_speed_of_a_polycrystal_in_km/s": 3.15, "shear_sound_speed_of_a_polycrystal_in_km/s": 1.76, "Debye_mean_of_the_sound_speeds_in_km/s": 1.9, "highest_sound_speed_in_any_direction_in_km/s": 3.7, "lowest_sound_speed_in_any_direction_in_km/s": 1.4, "acoustic_impedance_of_a_polycrystal_in_MRayl": 8.6, "Debye_temperature_from_the_elastic_constants_in_K": 171, "least_lattice_thermal_conductivity_at_300_K_by_Cahill's_model_in_W/(m_K)": 0.33, "lattice_thermal_conductivity_at_300_K_by_Slack's_formula_in_W/(m_K)": 2.5}, "structure": {"cell": {"a": 6.603}, "sites": [["K", "4a", 0, 0, 0], ["Br", "4b", 0.5, 0.5, 0.5]], "relaxed_in": "MS2", "starting_structure": "a measured one from the Crystallography Open Database"}, "notes_on_the_results": {"notes": ["Sound, from the elastic constants by VASP's MS2: in a polycrystal 3.15 km/s lengthwise and 1.76 in shear, from a bulk modulus of 15.8 GPa, a shear modulus of 8.5 GPa and a density of 2.75 g/cm³. Its acoustic impedance is 8.6 MRayl.", "The three waves' speeds in km/s are 3.70, 1.40 and 1.40 along a. Over all directions they range from 1.40 to 3.70.", "Debye temperature: 171 K, from a mean speed of 1.90 km/s, which is over the single crystal's directions and weights the slowest waves most.", "Cahill's model gives 0.33 W/(m K) at 300 K for the conductivity that its lattice would have as a glass, which is roughly the least that it could have.", "Slack's formula gives 2.5 W/(m K) at 300 K, for 2 atoms in the primitive cell and a Grüneisen parameter of 1.61, which is only guessed from Poisson's ratio, 0.27. No scattering of phonons was calculated."]}, "run_times": {"this_calculation": ["The learned potential PET-OMat, finite-difference Hessian to precondition DFT's relaxation, 2 runs (2 atoms): 1 s each on 4 vCPUs (AMD EPYC).", "VASP, MS2 relaxation in a fixed cell for the elastic constants, 2 runs (2 atoms, 6×6×6 k-mesh, 1 step): 21 to 26 s each on 4 vCPUs (Intel Xeon).", "Together these used 3.3 vCPU-minutes."]}}